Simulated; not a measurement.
{"formula": "C34H28N4", "space_group": "C2/m", "property": "Bader charges", "method": {"name": "r²SCAN+rVV10, with Bader's analysis of the density", "program": "our DFT code", "known_error": "In our tests on over 100 crystals, our DFT code's and VASP's mean charges of an element differed by 0.01 e in the median, and by about 0.3 e at most, in perchlorates, where our DFT code's match a calculation with all the electrons."}, "notes": ["Sites are numbered by element in the order of the structure's list, and are given only where an element's atoms differ by 0.05 e or more.", "A Bader charge is not an oxidation state: in a salt it's usually smaller, and in an alloy it also counts how the atoms share the space.", "Our own script averages the atoms' charges, and gives any maximum of the density on a bond between two like atoms of a non-metal or metalloid to those atoms."], "caution": "The crystal's structure or ground state is in some doubt; see the notes after the results.", "values": {"mean_charges_e": {"C": 0.11, "H": 0.04, "N": -1.22}, "charges_of_unlike_sites_e": {"C1": 0.07, "C2": 0.13, "C3": 0.13, "C4": -0.03, "C5": 0.96, "C6": 0.1, "C7": 0.96, "C8": -0.02, "C9": -0.05, "C10": -0.06, "C11": -0.03, "C12": -0.03, "C13": -0.06, "C14": -0.04, "C15": -0.06, "C16": -0.03, "H1": 0.13, "H2": -0.01, "H3": 0.08, "H4": 0.09, "H5": 0.07, "H6": 0.06, "H7": -0.01, "H8": 0.01, "H9": 0.02, "H10": 0.03}, "mean_basin_volumes_Å3": {"C": 9.7, "H": 6.9, "N": 22.1}}, "structure": {"cell": {"a": 19.149, "b": 6.62, "c": 12.588, "beta": 127.31}, "sites": [["C", "4i", 0.0144, 0, 0.4031], ["C", "4i", 0.0708, 0, 0.6355], ["C", "4i", 0.0854, 0, 0.5383], ["C", "4i", 0.1245, 0, 0.2457], ["C", "4i", 0.1431, 0, 0.7736], ["C", "4i", 0.1679, 0, 0.1761], ["C", "4i", 0.1725, 0, 0.5781], ["C", "4i", 0.268, 0, 0.2763], ["C", "4i", 0.312, 0, 0.4141], ["C", "4i", 0.3177, 0, 0.2288], ["C", "4i", 0.4039, 0, 0.5048], ["C", "4i", 0.4094, 0, 0.315], ["C", "4i", 0.4497, 0, 0.6465], ["C", "4i", 0.4536, 0, 0.4553], ["C", "4i", 0.4609, 0, 0.2672], ["C", "8j", 0.138, 0.8105, 0.0879], ["H", "4i", 0.0254, 0, 0.3285], ["H", "4i", 0.0532, 0, 0.1699], ["H", "4i", 0.2759, 0, 0.4548], ["H", "4i", 0.2852, 0, 0.1222], ["H", "4i", 0.411, 0, 0.6833], ["H", "4i", 0.4266, 0, 0.16], ["H", "8j", 0.0664, 0.1895, 0.0141], ["H", "8j", 0.1426, 0.1343, 0.308], ["H", "8j", 0.1573, 0.3262, 0.1482], ["H", "8j", 0.1663, 0.1957, 0.0345], ["N", "4i", 0.2018, 0, 0.8858], ["N", "4i", 0.2435, 0, 0.6113]], "relaxed_in": "r²SCAN+rVV10", "starting_structure": "a measured one from the Crystallography Open Database"}, "ground_state": {"method": "r²SCAN+rVV10", "program": "our DFT code", "energy_above_hull_meV_per_atom": 189, "magnetic_order": "none"}, "notes_on_the_results": {"notes": ["The basins leave out 4% of the cell, where the density is under 0.001 electrons per bohr³.", "The remaining notes are on the crystal's structure and ground state.", "Its volume ends 6% smaller than in the measured structure from which it began. The calculation leaves out thermal and zero-point expansion.", "In our tests on crystals of molecules, so narrow a gap in r²SCAN+rVV10 was typically 25 to 40% narrower than HSE06's, which may itself be too narrow."]}, "run_times": {"this_property": ["Our DFT code, r²SCAN+rVV10 single point with Bader charges (66 atoms, 72 k-points): 28 s on 16 vCPUs (AMD EPYC)."]}}